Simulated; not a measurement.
{"material": "amorphous SiO₂/largely crystalline HfO₂ with an oxide layer of 50% Lu and 50% Mo", "family": "dipole layers between amorphous silica and largely crystalline hafnia", "design": {"dopant": "Lu", "codopant": "Mo", "share": 50}, "added_cations_1e14_per_cm2": {"Lu": 3.63, "Mo": 3.63}, "method": "Learned potentials made this structure. NEP89 quenched the two films, and PET-MAD relaxed them, and then, with every mass set to 25 u, melted the middle of the stack at 5000 K, held it at 3200 K for 4.5 ps, cooled it to 1400 K in 9 ps and then to 100 K, and relaxed it. r²SCAN at 500 eV (PAW, Γ point, dipole correction) then relaxed it for up to 12 steps, towards 0.12 eV/Å. Atoms tagged 0 stayed where the potentials put them, and those tagged 2 moved as one body. The undoped stacks' and crystalline oxides' values were calculated beforehand in the DFT code, with the same PAW files. A threshold shift is the vacuum step of a blank, which is the same stack with a layer of HfO₂, less this stack's.", "check_against_measurements": "This method missed its check: for six elements, differences between mean shifts were 0.32 V off, where 0.25 was allowed and predicting no change gives 0.44. That supports a large change's direction, and not its size. The other quantities are unchecked. No measured shift was compared for Lu. No measured shift was compared for Mo.", "limits": "There is no silicon channel, gate metal or fixed charge, and the layer was put at the interface by hand. The potentials have no explicit long-range electrostatics. PET-MAD's energies favour large dipoles more than r²SCAN's do, so it probably exaggerates differences between layers. The slab's free faces can set its gap. The melt's height is fixed by an assumed volume for each oxide, which the added thickness mostly repeats.", "note": "This is one small glass. Its step scatters from glass to glass by 0.6 to 1.2 V, depending on the layer, so only the mean of many is a prediction. A state's shares are as the DFT code divides it among the atoms, and another division would give other shares.", "zero_of_the_shifts": "The blank only adds HfO₂ to HfO₂, which should shift nothing, yet its vacuum step lies 0.26 ± 0.05 V from that of the stack with no layer, for an unknown cause. So the zero of these shifts is unsure by about that much, and those from the blank were mostly more negative than the measured ones. This layer's mean shift is negative from the blank and positive from the stack with no layer, so the calculation doesn't show which way it moves a threshold.", "threshold_shift_of_all_cells_V": {"mean": -0.122, "standard_error": 0.081, "cells": 127, "mean_from_the_stack_with_no_layer": 0.147}, "r2SCAN": {"vacuum_step_hafnia_less_silica_eV": -0.852, "slab_gap_eV": 2.16, "highest_filled_state_shares": {"O": 0.95, "Si": 0.0, "Hf": 0.04, "Mo": 0.0, "Lu": 0.0}, "lowest_empty_state_shares": {"O": 0.4, "Si": 0.01, "Hf": 0.02, "Mo": 0.56, "Lu": 0.01}, "threshold_shift_V": -0.609, "largest_force_left_eV_per_angstrom": 0.099, "dopants": {"Lu": {"effective_coordination_number": 5.19, "oxygen_bond_angstrom": 2.189, "share_of_its_oxygens_on_Si": 0.26, "share_of_its_oxygens_on_Hf": 0.7}, "Mo": {"effective_coordination_number": 3.84, "oxygen_bond_angstrom": 1.766, "share_of_its_oxygens_on_Si": 0.25, "share_of_its_oxygens_on_Hf": 0.44}}, "Si_O_Si_bridges": 42, "oxygens_on_one_Si": 12, "O_O_bonds": 0}, "structure_from_the_learned_potentials": {"cell_angstrom": [10.5, 10.5, 30.0], "elements": "O Si O O O O O O O O O O O Si Si Si O O Si Si O O O O Si Si O Si Si O Si O Si O O O O Si O Si Si O O O Si O O O O O Si O O O O O O O Si O Si O Si O O Si Si Si Si O O O Hf O O Hf Hf O O O O O O O O O O O O Hf O O O Hf O Hf O O O O O O Hf O Hf O O Hf Hf Hf O O Hf O O O Hf Hf O O O O Hf O Hf Hf O Hf O Hf O Hf O O Hf Hf O O O Hf O O O Hf Mo O Mo O Lu Mo O Lu O Lu O O O O O Lu O O O O O O O O O Mo", "tags": "01100111000100001100110111110001100100111000001010010110000111100011001111121122222111212221111211212221112211212222112211212122112221122211121211111111111111111111111111", "positions_angstrom": [[9.02, 7.674, 6.076], [9.669, 7.96, 11.221], [3.045, 7.076, 14.877], [6.569, 7.898, 8.686], [5.704, 0.952, 7.728], [2.239, 0.101, 15.006], [7.982, 8.099, 14.451], [2.474, 1.597, 9.885], [7.184, 9.766, 6.138], [5.627, 4.313, 5.51], [6.888, 3.154, 7.395], [1.147, 4.617, 12.307], [9.786, 10.264, 6.036], [10.114, 6.482, 6.414], [3.222, 9.884, 6.356], [6.782, 3.162, 5.767], [7.259, 5.589, 12.588], [5.634, 6.325, 15.314], [4.653, 4.762, 6.776], [9.652, 3.538, 6.051], [5.645, 6.12, 10.407], [0.015, 8.1, 9.848], [3.261, 10.345, 7.908], [5.495, 2.675, 9.787], [5.741, 5.619, 11.918], [1.607, 7.834, 9.65], [2.11, 9.393, 9.806], [1.039, 1.22, 15.054], [9.175, 4.836, 8.673], [6.327, 1.685, 5.276], [5.993, 0.391, 6.204], [6.818, 10.217, 10.051], [2.308, 1.634, 11.506], [0.166, 2.249, 5.909], [3.303, 5.57, 6.352], [9.544, 3.637, 13.37], [5.41, 5.811, 7.742], [2.508, 6.942, 6.768], [2.698, 0.326, 12.279], [4.966, 2.662, 11.31], [7.609, 8.956, 9.354], [2.224, 7.022, 8.361], [3.272, 8.268, 6.276], [9.987, 6.098, 8.006], [8.67, 9.215, 6.567], [1.891, 0.118, 5.735], [5.602, 9.313, 12.41], [4.352, 3.371, 7.612], [5.471, 1.257, 11.948], [10.084, 5.055, 5.604], [0.534, 0.724, 6.439], [10.133, 4.636, 10.027], [1.067, 7.062, 6.057], [0.783, 2.125, 11.812], [5.576, 3.989, 12.028], [8.748, 9.251, 8.188], [8.274, 3.358, 5.195], [9.363, 3.619, 7.634], [5.638, 2.512, 8.201], [1.32, 2.64, 14.27], [6.452, 10.42, 11.645], [4.658, 6.324, 12.884], [0.503, 5.539, 11.127], [4.597, 10.316, 5.636], [0.81, 0.624, 8.068], [6.348, 6.304, 8.942], [0.593, 3.251, 12.958], [4.241, 5.981, 14.423], [2.168, 0.381, 8.958], [7.698, 5.417, 8.937], [8.164, 8.193, 10.682], [1.741, 6.541, 10.708], [8.882, 9.849, 13.743], [7.476, 0.972, 20.699], [7.327, 8.908, 21.155], [2.041, 0.79, 24.372], [0.092, 7.76, 19.321], [7.801, 0.198, 15.508], [3.79, 7.188, 24.804], [3.79, 9.995, 24.745], [7.289, 9.997, 24.752], [7.292, 1.939, 24.803], [3.791, 4.746, 24.75], [5.523, 3.73, 19.222], [7.295, 3.658, 21.094], [3.82, 3.614, 21.171], [9.03, 4.792, 22.796], [2.514, 0.78, 18.807], [9.039, 7.514, 22.989], [9.04, 0.792, 24.375], [5.539, 10.04, 22.791], [7.823, 2.865, 11.466], [7.191, 7.878, 17.19], [5.574, 10.332, 20.666], [0.545, 6.125, 20.391], [2.041, 6.04, 24.377], [2.076, 3.526, 19.182], [9.003, 9.01, 19.144], [9.029, 10.041, 22.791], [6.903, 3.051, 14.204], [7.288, 4.748, 24.758], [5.539, 4.792, 22.796], [5.542, 0.791, 24.376], [3.637, 6.076, 20.64], [5.535, 5.124, 20.665], [8.984, 6.442, 19.063], [3.79, 1.936, 24.802], [0.291, 3.377, 23.277], [2.119, 10.18, 20.587], [2.033, 4.794, 20.737], [2.038, 4.788, 22.794], [3.026, 6.428, 17.633], [3.792, 8.626, 23.274], [2.041, 2.262, 22.985], [5.541, 7.513, 22.991], [2.038, 10.037, 22.789], [3.108, 0.748, 16.813], [9.088, 4.962, 20.584], [0.288, 9.996, 24.742], [0.291, 7.188, 24.802], [3.349, 9.076, 17.018], [0.218, 8.833, 21.122], [0.291, 8.625, 23.273], [0.282, 0.808, 20.332], [7.29, 3.382, 23.28], [9.073, 10.249, 20.721], [7.292, 7.19, 24.805], [3.791, 3.377, 23.276], [0.248, 3.69, 21.175], [7.18, 2.52, 19.387], [0.292, 1.937, 24.802], [9.039, 6.042, 24.38], [5.543, 2.264, 22.991], [9.015, 3.527, 19.128], [7.293, 7.621, 19.474], [5.542, 6.041, 24.38], [9.041, 2.265, 22.988], [0.289, 4.746, 24.748], [7.348, 6.166, 20.952], [3.868, 2.39, 19.465], [3.814, 8.932, 21.122], [2.04, 7.511, 22.987], [5.679, 9.011, 19.201], [7.29, 8.631, 23.277], [2.423, 7.628, 16.565], [3.92, 4.492, 14.772], [8.227, 1.589, 16.547], [8.817, 1.12, 18.182], [5.099, 3.062, 15.751], [6.602, 7.883, 15.568], [1.943, 8.612, 19.214], [3.98, 7.715, 19.348], [5.691, 6.438, 19.1], [4.155, 10.33, 13.627], [10.216, 0.535, 14.503], [6.832, 2.605, 17.088], [7.817, 0.272, 12.453], [1.164, 1.532, 16.675], [3.759, 0.923, 20.943], [0.371, 2.295, 18.815], [9.371, 2.679, 15.934], [0.71, 7.741, 16.918], [3.848, 2.513, 17.349], [5.383, 9.059, 15.285], [5.55, 1.212, 19.147], [3.422, 2.822, 11.741], [10.024, 8.95, 12.431], [9.849, 6.458, 11.804], [4.525, 1.161, 15.262], [7.788, 3.783, 12.872]]}, "structure_after_r2SCAN": {"cell_angstrom": [10.5, 10.5, 30.0], "elements": "O Si O O O O O O O O O O O Si Si Si O O Si Si O O O O Si Si O Si Si O Si O Si O O O O Si O Si Si O O O Si O O O O O Si O O O O O O O Si O Si O Si O O Si Si Si Si O O O Hf O O Hf Hf O O O O O O O O O O O O Hf O O O Hf O Hf O O O O O O Hf O Hf O O Hf Hf Hf O O Hf O O O Hf Hf O O O O Hf O Hf Hf O Hf O Hf O Hf O O Hf Hf O O O Hf O O O Hf Mo O Mo O Lu Mo O Lu O Lu O O O O O Lu O O O O O O O O O Mo", "tags": "01100111000100001100110111110001100100111000001010010110000111100011001111121122222111212221111211212221112211212222112211212122112221122211121211111111111111111111111111", "positions_angstrom": [[9.02, 7.674, 6.076], [9.727, 7.998, 11.192], [3.409, 7.262, 14.977], [6.569, 7.898, 8.686], [5.704, 0.952, 7.728], [2.569, 0.293, 15.026], [8.391, 8.337, 14.458], [2.506, 1.601, 9.87], [7.184, 9.766, 6.138], [5.627, 4.313, 5.51], [6.888, 3.154, 7.395], [1.314, 4.685, 12.224], [9.786, 10.264, 6.036], [10.114, 6.482, 6.414], [3.222, 9.884, 6.356], [6.782, 3.162, 5.767], [7.409, 5.682, 12.512], [6.028, 6.584, 15.256], [4.653, 4.762, 6.776], [9.652, 3.538, 6.051], [5.662, 6.127, 10.408], [0.034, 8.088, 9.789], [3.261, 10.345, 7.908], [5.586, 2.708, 9.782], [5.864, 5.668, 11.923], [1.631, 7.859, 9.636], [2.112, 9.415, 9.81], [1.372, 1.415, 15.075], [9.175, 4.836, 8.673], [6.327, 1.685, 5.276], [5.993, 0.391, 6.204], [6.903, 10.241, 10.064], [2.453, 1.668, 11.497], [0.166, 2.249, 5.909], [3.303, 5.57, 6.352], [9.752, 3.77, 13.333], [5.41, 5.811, 7.742], [2.508, 6.942, 6.768], [2.911, 0.383, 12.267], [5.112, 2.717, 11.321], [7.625, 8.947, 9.361], [2.224, 7.022, 8.361], [3.272, 8.268, 6.276], [9.987, 6.098, 8.006], [8.67, 9.215, 6.567], [1.891, 0.118, 5.735], [5.811, 9.39, 12.474], [4.352, 3.371, 7.612], [5.652, 1.333, 11.97], [10.084, 5.055, 5.604], [0.534, 0.724, 6.439], [10.158, 4.685, 10.029], [1.067, 7.062, 6.057], [0.941, 2.163, 11.867], [5.73, 4.037, 12.04], [8.748, 9.251, 8.188], [8.274, 3.358, 5.195], [9.363, 3.619, 7.634], [5.638, 2.512, 8.201], [1.604, 2.829, 14.258], [6.635, 10.489, 11.672], [4.836, 6.397, 12.92], [0.576, 5.594, 11.101], [4.597, 10.316, 5.636], [0.81, 0.624, 8.068], [6.348, 6.304, 8.942], [0.801, 3.351, 12.956], [4.586, 6.166, 14.512], [2.168, 0.381, 8.958], [7.698, 5.417, 8.937], [8.207, 8.177, 10.672], [1.806, 6.614, 10.71], [9.194, 10.066, 13.695], [8.029, 1.118, 20.716], [7.865, 9.055, 21.182], [2.586, 0.944, 24.401], [0.616, 7.897, 19.328], [8.207, 0.404, 15.504], [4.336, 7.342, 24.833], [4.335, 10.149, 24.774], [7.834, 10.151, 24.781], [7.837, 2.093, 24.832], [4.336, 4.9, 24.779], [6.05, 3.874, 19.253], [7.828, 3.805, 21.123], [4.354, 3.757, 21.2], [9.576, 4.947, 22.825], [2.965, 0.949, 18.832], [9.585, 7.668, 23.018], [9.585, 0.946, 24.404], [6.084, 10.195, 22.82], [8.011, 2.956, 11.416], [7.621, 8.042, 17.191], [6.11, 10.476, 20.697], [1.079, 6.266, 20.408], [2.586, 6.194, 24.406], [2.613, 3.696, 19.209], [9.537, 9.156, 19.161], [9.575, 10.195, 22.819], [7.183, 3.162, 14.161], [7.834, 4.902, 24.787], [6.085, 4.946, 22.824], [6.087, 0.945, 24.405], [4.177, 6.218, 20.676], [6.074, 5.263, 20.697], [9.51, 6.589, 19.091], [4.336, 2.09, 24.831], [0.837, 3.531, 23.306], [2.639, 10.316, 20.608], [2.572, 4.948, 20.77], [2.584, 4.942, 22.823], [3.566, 6.617, 17.678], [4.338, 8.78, 23.302], [2.587, 2.416, 23.014], [6.086, 7.667, 23.02], [2.583, 10.191, 22.818], [3.474, 0.954, 16.831], [9.625, 5.122, 20.613], [0.834, 10.15, 24.771], [0.837, 7.342, 24.831], [3.764, 9.321, 16.986], [0.765, 8.973, 21.138], [0.836, 8.779, 23.301], [0.802, 0.954, 20.397], [7.836, 3.536, 23.308], [9.606, 10.381, 20.756], [7.837, 7.344, 24.834], [4.337, 3.531, 23.305], [0.787, 3.825, 21.183], [7.707, 2.669, 19.422], [0.838, 2.091, 24.83], [9.585, 6.196, 24.409], [6.088, 2.418, 23.019], [9.528, 3.706, 19.151], [7.824, 7.764, 19.501], [6.087, 6.195, 24.409], [9.586, 2.419, 23.017], [0.835, 4.9, 24.776], [7.884, 6.318, 20.984], [4.39, 2.536, 19.498], [4.347, 9.08, 21.15], [2.586, 7.665, 23.016], [6.21, 9.163, 19.232], [7.836, 8.785, 23.305], [2.856, 7.825, 16.682], [4.309, 4.689, 14.944], [8.684, 1.77, 16.56], [9.331, 1.302, 18.175], [5.541, 3.216, 15.793], [7.008, 8.122, 15.579], [2.486, 8.748, 19.214], [4.52, 7.849, 19.394], [6.233, 6.572, 19.126], [4.396, 10.495, 13.669], [10.594, 0.684, 14.465], [7.298, 2.783, 17.113], [8.012, 0.391, 12.429], [1.546, 1.754, 16.69], [4.27, 1.059, 20.954], [0.876, 2.479, 18.918], [9.769, 2.864, 15.855], [1.136, 7.849, 17.058], [4.34, 2.642, 17.406], [5.82, 9.335, 15.346], [6.083, 1.365, 19.2], [3.556, 2.869, 11.686], [10.151, 9.054, 12.317], [9.942, 6.514, 11.815], [4.84, 1.378, 15.229], [8.007, 3.904, 12.804]]}, "run_times": ["melt and quench of 2 cells with the learned potential PET-MAD, 64 runs (170 atoms): 2,502 to 6,261 s each on 4 vCPUs (AMD EPYC, Intel Xeon).", "r²SCAN relaxation, 128 runs (170 atoms): 121 to 1,230 s each on 16 vCPUs (AMD EPYC, Intel Xeon).", "HSE06 single point, 4 runs (170 atoms): 420 to 879 s each on 16 vCPUs (AMD EPYC)."]}